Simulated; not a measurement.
{"formula": "Y3Sc4Ir4", "space_group": "Immm", "property": "Bader charges", "method": {"name": "r²SCAN, with Bader's analysis of the density", "program": "our DFT code", "known_error": "In our tests on over 100 crystals, our DFT code's and VASP's mean charges of an element differed by 0.01 e in the median, and by about 0.3 e at most, in perchlorates, where our DFT code's match a calculation with all the electrons."}, "notes": ["Sites are numbered by element in the order of the structure's list, and are given only where an element's atoms differ by 0.05 e or more.", "A Bader charge is not an oxidation state: in a salt it's usually smaller, and in an alloy it also counts how the atoms share the space.", "Our own script averages the atoms' charges, and gives any maximum of the density on a bond between two like atoms of a non-metal or metalloid to those atoms.", "Electrons between the atoms, as in an electride, count as an atom's unless the density has a maximum there.", "The values leave out spin–orbit coupling."], "structure": {"cell": {"a": 3.865, "b": 8.248, "c": 14.752}, "sites": [["Y", "2a", 0, 0, 0], ["Y", "4j", 0.5, 0, 0.3927], ["Sc", "8l", 0, 0.3101, 0.332], ["Ir", "4h", 0, 0.2042, 0.5], ["Ir", "4i", 0, 0, 0.2346]], "relaxed_in": "r²SCAN", "starting_structure": "a calculated one from the Alexandria database"}, "values": {"mean_charges_e": {"Y": 1.66, "Sc": 1.44, "Ir": -2.69}, "charges_of_unlike_sites_e": {"Y1": 1.74, "Y2": 1.63, "Ir1": -2.37, "Ir2": -3.01}, "mean_basin_volumes_Å3": {"Y": 15.8, "Sc": 12.0, "Ir": 34.9}}, "ground_state": {"method": "r²SCAN", "program": "our DFT code", "energy_above_hull_meV_per_atom": 77, "magnetic_order": "none"}, "run_times": {"this_property": ["Our DFT code, r²SCAN single point with Bader charges (11 atoms, 400 k-points): 37 s on 4 vCPUs (AMD EPYC)."]}}